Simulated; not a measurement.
{"formula": "Li3FeN2", "space_group": "Ibam", "property": "lattice thermal conductivity", "of": {"temperature_K": 600}, "method": {"name": "the phonons' Boltzmann equation with three-phonon, four-phonon and isotope scattering but none by spins, and wave-like tunnelling between branches, on forces from r²SCAN", "program": "The DFT code, phono3py 4.13 and FourPhonon 1.3, with our own scripts for the force constants", "known_error": "In our test of r²SCAN near 300 K on 7 crystals with such strongly damped phonons, it was typically a factor of 1.4 from the measured value, and mostly too low. None of those was a metal or a magnet, or held hydrogen."}, "notes": ["The crystal is taken as perfectly ordered, and any mixing of its elements on one kind of site, as in a solid solution, would usually lower the conductivity, and greatly if their masses differ widely.", "The conductivity is a mean over directions, for the perfect lattice as it is at 0 K, whether or not that survives to this temperature.", "The force constants were fitted to the forces in 58 randomly displaced supercells, with Born charges found by perturbation theory with PBEsol+U, on the crystal as relaxed in that, with a U of 3.5 eV on Fe.", "The strongest bonds set the cubic forces' share, which says little of a loosely held atom.", "The carriers' medians are weighted by the heat that each mode carries, and that of the free path needn't be the product of the other two. These medians follow whichever modes still carry the heat, so more scattering can raise them.", "The carriers' speed along a direction is only its part that way, and the figures that name no direction are of the mean.", "Branches are counted from the lowest at each wavevector.", "The phonons' mesh has 810 wavevectors, and a listed mode's share of the heat is that of all its equivalent wavevectors together. The modes nearest Γ also stand for the longer waves that the mesh misses, so their shares, and those of the lowest frequencies, depend on the mesh.", "Tunnelling between branches is in the conductivity, and is left out of the shares of the heat and of the medians.", "An element's sites are numbered in the order in which the structure lists them.", "The heat capacity and the diffusivity too are the vibrations' alone.", "Wavevectors q are in the reciprocal axes of the conventional cell. After ≡ comes the shortest equivalent one.", "The remaining notes are on the crystal's structure and ground state.", "r²SCAN can choose the wrong magnetic order, or give one to a crystal that really has none."], "caution": "Some of these results are doubtful; see the notes after them.", "values": {"conductivity_W_per_m_K": 5.9, "conductivity_by_axis_W_per_m_K": {"a": 5.3, "b": 3.6, "c": 8.9}, "isotopically_pure_conductivity_W_per_m_K": 6.0, "conductivity_in_100_nm_grains_W_per_m_K": 5.3, "conductivity_by_axis_within_one_100_nm_grain_W_per_m_K": {"a": 4.7, "b": 2.9, "c": 8.2}, "frequency_below_which_heat_is_carried_in_100_nm_grains_cm-1": {"50%": 157, "90%": 371}, "percent_of_heat_by_the_lowest_three_branches_in_100_nm_grains": 55, "lattice_thermal_diffusivity_mm2_per_s": 1.4, "isochoric_heat_capacity_MJ_per_m3_K": 4.14, "heat_carriers": {"median_free_path_nm": 5.7, "median_speed_km_per_s": 5.4, "median_lifetime_ps": 1.1, "percent_of_heat_capacity_that_carries_half_the_heat": 2.0}, "heat_carriers_along_the_best_direction": {"median_speed_km_per_s": 5.3, "median_lifetime_ps": 0.92, "percent_of_heat_capacity_that_carries_half_the_heat": 2.0}, "heat_carriers_along_the_worst_direction": {"median_speed_km_per_s": 4.0, "median_lifetime_ps": 2.9, "percent_of_heat_capacity_that_carries_half_the_heat": 0.17}, "frequency_below_which_heat_is_carried_cm-1": {"50%": 144, "90%": 365}, "percent_of_heat_by_frequency_cm-1": {"0 to 100": 33, "100 to 150": 19, "150 to 200": 9, "200 to 250": 9, "250 to 300": 11, "300 to 350": 7, "350 to 400": 5, "400 to 450": 3, "over 450": 4}, "percent_of_heat_by_branch": {"1": 15, "2": 26, "3": 19, "4": 3, "5": 6, "6": 2, "7 to 36": 29}, "modes_that_carry_the_most_heat": [{"branch": 3, "at": "q = (0, 1/5, 0)", "equivalent_wavevectors": 2, "frequency_cm-1": 59, "speed_km_per_s": 8.3, "lifetime_ps": 12, "percent_of_heat": 2.5}, {"branch": 3, "at": "q = (0, 0, 1/9)", "equivalent_wavevectors": 2, "frequency_cm-1": 73, "speed_km_per_s": 9.2, "lifetime_ps": 7.5, "percent_of_heat": 2.2}, {"branch": 2, "at": "q = (1/9, 1/5, 1/9)", "equivalent_wavevectors": 8, "frequency_cm-1": 74, "speed_km_per_s": 5.8, "lifetime_ps": 6.0, "percent_of_heat": 2.1}, {"branch": 2, "at": "q = (1/9, 1/5, 0)", "equivalent_wavevectors": 4, "frequency_cm-1": 62, "speed_km_per_s": 6.0, "lifetime_ps": 10.0, "percent_of_heat": 2.1}, {"branch": 2, "at": "q = (0, 1/5, 1/9)", "equivalent_wavevectors": 4, "frequency_cm-1": 63, "speed_km_per_s": 6.2, "lifetime_ps": 8.8, "percent_of_heat": 2.0}, {"branch": 2, "at": "q = (1/9, 0, 1/9)", "equivalent_wavevectors": 4, "frequency_cm-1": 69, "speed_km_per_s": 6.2, "lifetime_ps": 8.4, "percent_of_heat": 1.9}, {"branch": 1, "at": "q = (1/9, 1/5, 1/9)", "equivalent_wavevectors": 8, "frequency_cm-1": 69, "speed_km_per_s": 5.6, "lifetime_ps": 4.9, "percent_of_heat": 1.6}, {"branch": 3, "at": "q = (1/9, 0, 0)", "equivalent_wavevectors": 2, "frequency_cm-1": 67, "speed_km_per_s": 8.6, "lifetime_ps": 5.5, "percent_of_heat": 1.4}], "heat_capacity_weighted_anharmonic_linewidth_percent_of_frequency": 7.1, "cubic_forces_at_classical_thermal_displacements_percent_of_harmonic": 26, "four_phonon_percent_of_heat_carrying_phonons_scattering": 15, "tunnelling_percent_of_conductivity": 14}, "structure": {"cell": {"a": 4.828, "b": 9.579, "c": 4.758}, "sites": [["Li", "4a", 0, 0, 0.25], ["Li", "8g", 0, 0.2409, 0.25], ["Fe", "4b", 0.5, 0, 0.25], ["N", "8j", 0.2253, 0.3851, 0]], "relaxed_in": "r²SCAN", "starting_structure": "a calculated one from the Materials Project"}, "ground_state": {"method": "r²SCAN", "program": "dft", "energy_above_hull_meV_per_atom": 0, "magnetic_order": "antiferromagnetic"}, "notes_on_the_results": {"notes": ["The forces are those of the antiferromagnetic state that was calculated, at 0 K. Its spins then have less symmetry than the crystal, so the fit averages the force constants over their domains, and misses the harmonic forces by 0.4%. Heat that the spins carry is left out, and so is their scattering of phonons. That scattering would lower the lattice's part, above all where the spins are disordered. In our test at 300 K, MnF₂, MnO and MnTe, and NiO and Fe₂O₃ with a U, came out at 0.7 to 1.4 times their measured conductivities, but Cr₂O₃ at 3.4 times.", "The conductivity would be 16% higher without four-phonon scattering, and unchanged in the relaxation-time approximation.", "Our own correction for the longest sound waves, which phono3py's mesh samples poorly, gives 8% of the conductivity.", "The grains' walls are taken to scatter every phonon. The conductivity in grains includes 0.84 W/(m K) of tunnelling, which was calculated again with the walls' scattering added to the modes' widths. The values by axis within one grain include tunnelling.", "Tunnelling isn't calculated again for the mean values without four-phonon scattering and with one isotope of each element, but is held at 0.84 W/(m K).", "By the fitted force constants, the lowest optical mode at Γ is 166 cm⁻¹, moving the atoms mostly along b, with 73% of its kinetic energy on Fe and 25% on Li (17% on Li2); and the lowest mode of the waves that double the cell, at the zone-boundary point q = (0, 0, 1) ≡ (0, 1, 0), is 101 cm⁻¹, moving the atoms mostly along c, with 69% of its kinetic energy on Fe, 20% on N and 11% on Li (10% on Li1). A mode can be low because its atoms are heavy, so these shares needn't show which atom is held most loosely.", "At 600 K its phonons are strongly damped. Heat then also shifts their frequencies, which is left out, and can change the value by a third or more.", "A separate calculation of its harmonic spectrum, by frozen waves, found no imaginary mode at its own wavevectors.", "The remaining notes are on the crystal's structure and ground state.", "The crystal's relaxation began in space group C2/m with 12 atoms in the primitive cell, and ended within 0.03 Å of the higher symmetry of space group Ibam.", "Without a U, the gap in r²SCAN of a compound with moments on an open d shell can be several times too narrow."]}, "run_times": {"this_property": ["Drawing of randomly displaced supercells: 3 s on 4 vCPUs (AMD EPYC).", "r²SCAN single point, 62 runs (spin-polarised): from 13 s (72 atoms, 2×2×2 k-mesh) to 57 s (120 atoms, 12 k-points) on 16 vCPUs (AMD EPYC), summing to 28 min.", "PBEsol+U single point (24 atoms, 48 k-points, spin-polarised): 10 s on 4 vCPUs (AMD EPYC).", "PBEsol+U single point (24 atoms, 192 k-points, spin-polarised): 9 s on 16 vCPUs (AMD EPYC).", "PBEsol+U relaxation (24 atoms, 48 k-points, spin-polarised, 6 steps): 10 s on 16 vCPUs (AMD EPYC).", "PBEsol+U single point with band energies, 3 runs (24 atoms, 192 k-points, spin-polarised): from 11 s (bands at 15 k-points) to 16 s (bands at 45 k-points) on 16 vCPUs (AMD EPYC), summing to 43 s.", "PBEsol+U DFPT permittivity and Born charges with their ground state (24 atoms, 81 k-points, further k-points of its own for the field's response, spin-polarised): 31 s on 16 vCPUs (AMD EPYC).", "phono3py and FourPhonon, phonon Boltzmann transport with three-phonon scattering and randomly sampled four-phonon processes, after a fit of force constants to given forces (12 atoms, 810 three-phonon q-points): 4.6 min on 16 vCPUs (AMD EPYC).", "Together these used 9.2 vCPU-hours."]}}